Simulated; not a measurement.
{"formula": "MnCl2·4H2O", "space_group": "P2_1/c", "property": "magnetocrystalline anisotropy and orbital moments", "method": {"name": "r²SCAN with spin–orbit coupling, in the projected form, by second variation, without the spins' canting", "program": "dft", "known_error": "On insulators with first-row d³ or high-spin d⁵ ions in our tests, it missed the measured anisotropy by up to 0.35 meV per magnetic atom. On eight of those in the DFT code, second variation missed by up to 0.13 meV, which was half of that crystal's measured value, and gave the wrong sign for one with a tiny anisotropy. r²SCAN has no unique form for spins that can tilt. On 60 random magnets with small cells, in the DFT code but with older PAW data and coarser k-meshes, the spin–orbit part in its multicollinear form, which we trust less, differed from the projected form's by a median of 21%, and had the other sign for 6."}, "notes": ["These values belong to the calculated collinear order, which may well not be the real one, and another order would have others.", "Spin–orbit coupling is added to the collinear state by second variation. In r²SCAN the spin moments within atomic spheres are Mn ±4.25 μB. This calculation leaves out the U, so its moments and gap differ from the ground state's. Without spin–orbit coupling, and on a rough k-mesh, the gap is about 3.9 eV.", "The anisotropy is for 0 K, and includes the dipolar energy. We haven't tested the orbital moments against measurements.", "The remaining notes are on the crystal's structure and ground state.", "In our tests on oxides of divalent Mn or Ni, the gap in r²SCAN with a U was mostly too narrow, by up to 1.8 eV.", "r²SCAN+U+rVV10 can choose the wrong magnetic order, or give one to a crystal that really has none."], "caution": "Some of these results are doubtful; see the notes after them.", "values": {"anisotropy_constant_MJ_per_m3": 0.041, "anisotropy_energy_meV_per_magnetic_atom": 0.039, "easy_axis": "[1 0 −0.07]", "hard_axis": "[0.92 0 1]", "direction_is_clear_of_the_known_error": false, "orbital_moments_μB": {"spins along [1 0 −0.07]": {"Mn": 0.003}, "spins along b": {"Mn": 0.002}}}, "structure": {"cell": {"a": 6.049, "b": 9.28, "c": 11.684, "beta": 110.83}, "sites": [["Mn", "4e", 0.2494, 0.1683, 0.2375], ["O", "4e", 0.044, 0.6155, 0.1965], ["O", "4e", 0.1687, 0.5339, 0.6374], ["O", "4e", 0.4808, 0.729, 0.3395], ["O", "4e", 0.5023, 0.5291, 0.1292], ["H", "4e", 0.0141, 0.6493, 0.1126], ["H", "4e", 0.068, 0.512, 0.1913], ["H", "4e", 0.0118, 0.5736, 0.5965], ["H", "4e", 0.2785, 0.5801, 0.6049], ["H", "4e", 0.321, 0.6925, 0.2938], ["H", "4e", 0.3682, 0.5562, 0.0575], ["H", "4e", 0.4811, 0.1957, 0.0758], ["H", "4e", 0.5028, 0.0758, 0.6391], ["Cl", "4e", 0.0346, 0.6897, 0.9365], ["Cl", "4e", 0.3513, 0.1314, 0.8887]], "relaxed_in": "r²SCAN+U+rVV10 (U = 1.7 eV on Mn)", "starting_structure": "a measured one from the Crystallography Open Database"}, "ground_state": {"method": "r²SCAN+U+rVV10", "program": "dft", "energy_above_hull_meV_per_atom": 0, "magnetic_order": "antiferromagnetic", "kind_of_order_is_decided_in_this_method": false}, "notes_on_the_results": {"notes": ["In the calculated order, spins are parallel out to 5.60 Å, and opposed in half of the Mn–Mn pairs at 6.04 Å and in all at 6.15 Å. The real crystal's pattern can be another.", "The easiest direction comes out as [1 0 −0.07]. Spins along b cost 0.0391 meV per magnetic atom more, and along [0.92 0 1], the hardest, 0.1066. The barrier between the first two is K = 0.041 MJ/m³. K is less than semilocal functionals usually miss by in an insulator, so which direction is easier isn't settled.", "In meV per magnetic atom, the energy along b less that along [1 0 −0.07] is made of +0.040 from spin–orbit coupling in second variation and −0.001 from the dipolar fields between the atoms (without a sample's shape). Half the change in each element's spin–orbit energy is Mn +0.024, O −0.002, H +0.000, Cl +0.017. That splits what two elements cause together equally between them, and would add up to the first part if second order were exact.", "Orbital moments are means over a site's atoms, projected on orthogonalised (Löwdin) atomic orbitals, in second variation, and positive where parallel to the atom's spin.", "The dipolar part is summed over the spin density of the run without spin–orbit coupling. It leaves out each atom's field on itself, taking an atom to be all the points that lie nearest to it. With touching spheres as the atoms, it would be −0.003 meV per magnetic atom, in place of −0.001.", "In its projected form, r²SCAN sees the spin density only along the direction that is being tested, so a tilt of the spins away from that direction has no exchange field. Symmetry lets the spins cant when they lie along some of these directions. The projected form leaves out the energy of that canting, which can exceed the whole anisotropy, and reverse its sign. Second variation in the multicollinear form, which includes canting but can also give an ion a false anisotropy, above all one of spin ½, would make the whole energy along b less that along [1 0 −0.07] +0.045 meV per magnetic atom, in place of +0.039.", "The finest k-mesh has 128 points, with a smearing of 0.05 eV. The directions are compared by their free energies at that smearing. The PAW data and the cutoff, of 594 eV, are the defaults of the DFT code.", "The remaining notes are on the crystal's structure and ground state.", "Its volume ends 6% smaller than in the measured structure from which it began. The calculation leaves out thermal and zero-point expansion.", "The magnetic order is undecided, since the lowest states are too close to rank with confidence.", "The gap depends on the order: in r²SCAN+U+rVV10 and on the same k-points, another state, with a net moment of 2.5 μB per formula unit, has a gap that is 0.19 eV narrower."]}, "run_times": {"this_property": ["r²SCAN single point (60 atoms, 16 k-points, spin-polarised): 29 s on 8 vCPUs (Intel Xeon).", "NumPy and SciPy, dipolar sum over the spin density: 52 s on 8 vCPUs (Intel Xeon).", "r²SCAN single point with force-theorem magnetic anisotropy, continued from the converged state, 3 runs (60 atoms, 16 k-points, spin-polarised): from 82 s to 5.9 min (128-point k-mesh for the non-self-consistent bands) on 8 vCPUs (Intel Xeon), summing to 11 min.", "Together these used 1.7 vCPU-hours."]}}